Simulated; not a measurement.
{"formula": "Li2PbMnI6", "space_group": "R3", "property": "magnetic ground state among collinear orders", "method": {"name": "r²SCAN+U+rVV10 (U = 1.7 eV on Mn)", "program": "dft", "known_error": "On oxides and halides with a U in our tests, it told rightly whether a magnet has a net moment or is an antiferromagnet in 158 of 184, missed measured ordered moments by 0.3 μB on average, and gave an order to 10 of 11 that really have none. Its competing phases and elements may have used any of our builds. Put on one zero, their energies agreed within 0.13 meV per atom in nine of ten, but about one magnetic run in fifty ended in another state."}, "notes": ["The moments are spins alone, and a site's is that within a sphere whose radius is about 0.4 of its atom's shortest bond.", "The values with spin–orbit coupling rest on a further run, with no atom moved and the spins started along c. All the others leave it out.", "In our tests on five chlorides and bromides, the gap in r²SCAN with a U was up to 1.5 eV too narrow.", "With spin–orbit coupling a gap in r²SCAN+U+rVV10 is usually too narrow, so it needn't be nearer the real one than the gap without."], "caution": "Some of these results are doubtful; see the notes after them.", "structure": {"cell": {"a": 7.498, "c": 20.778}, "sites": [["Li", "3a", 0, 0, 0], ["Li", "3a", 0, 0, 0.4941], ["Pb", "3a", 0, 0, 0.1843], ["Mn", "3a", 0, 0, 0.6804], ["I", "9b", -0.0015, 0.3326, 0.7511], ["I", "9b", 0.013, 0.6375, 0.2583]], "relaxed_in": "r²SCAN+U+rVV10 (U = 1.7 eV on Mn)", "starting_structure": "a calculated one from the Alexandria database"}, "values": {"magnetic_order": "antiferromagnetic", "kind_of_order_is_decided_in_this_method": true, "net_moment_μB_per_formula_unit": 0.0, "site_moments_μB": {"Mn": [4.62, -4.62]}, "with_spin_orbit": {"sizes_of_spin_moments_μB": {"Mn": 4.62}}, "without_it_on_the_same_k_points": {"sizes_of_spin_moments_μB": {"Mn": 4.62}}, "list_of_orders": [{"order": "the ground state's order (spins opposed in 2/3 of the Mn–Mn pairs at 7.50 Å and 1/3 at 8.17 Å)", "energy_meV_per_magnetic_atom": -2.0}, {"order": "spins opposed in none of the Mn–Mn pairs at 7.50 Å and all at 8.17 Å", "energy_meV_per_magnetic_atom": -1.7}, {"order": "spins opposed in 2/3 of the Mn–Mn pairs at 7.50 Å and 2/3 at 8.17 Å", "energy_meV_per_magnetic_atom": -0.5}, {"order": "parallel spins", "energy_meV_per_magnetic_atom": 0}]}, "ground_state": {"method": "r²SCAN+U+rVV10", "program": "dft", "energy_above_hull_meV_per_atom": 37}, "notes_on_the_results": {"notes": ["By their coarse meshes of k-points, the list's energies can be several meV off.", "Spins are opposed in 2/3 of the Mn–Mn pairs at 7.50 Å and in 1/3 at 8.17 Å. The spins form alternating (101) layers, 6.2 Å apart. With its spins parallel, the net moment is 5.00 μB per formula unit, which counts the spin outside the spheres too. The spins lie 7.5 Å or more apart and hardly couple, so they would be paramagnetic at all but the lowest temperatures.", "This is the lowest state found from four collinear starts. The list's distances and energies, per Mn, are from rougher runs with fewer k-points, on the structure relaxed from parallel spins. With the full k-points, and relaxed only where that promised a gain, this state lies 1.1 meV per Mn below parallel spins. Relaxing this order promised next to no gain, so its structure is the one to which the parallel start relaxed.", "The ground state's band edges weren't searched for again with spin–orbit coupling, so its gap with that may be too wide."]}}